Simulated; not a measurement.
{"formula": "Ce3Pb4Sn3", "space_group": "Cmmm", "property": "magnetic ground state among collinear orders", "method": {"name": "r²SCAN", "program": "dft", "known_error": "On compounds of Ce, Yb and the actinides in our tests, it told rightly whether a magnet has a net moment or is an antiferromagnet in 29 of 41, and gave moments to 30 of 43 that have no magnetic order. Its competing phases and elements may have used any of our builds. Put on one zero, their energies agreed within 0.13 meV per atom in nine of ten, but about one magnetic run in fifty ended in another state."}, "notes": ["The moments are spins alone, and a site's is that within a sphere whose radius is about 0.4 of its atom's shortest bond.", "A label such as Ce1 counts that element's sites, in the structure's order.", "The values with spin–orbit coupling rest on a further run, with no atom moved and the spins started along c. All the others leave it out. A small change in Ce's spin doesn't show that the coupling matters little.", "The polarisation is averaged over about 0.1 eV.", "r²SCAN leaves the 4f electron of trivalent Ce at the Fermi level, which can make an insulator a metal. A partly filled 4f shell has several states in r²SCAN, and a calculation can end in one that is up to 0.1 eV per atom above the lowest.", "r²SCAN can give a metal moments that are too large, or that the real one lacks, and can choose the wrong order.", "The moment on Ce is the spin alone, without the orbital moment, which opposes the spin and is usually larger."], "caution": "Some of these results are doubtful; see the notes after them.", "values": {"magnetic_order": "ferrimagnetic", "kind_of_order_is_decided_in_this_method": false, "net_moment_μB_per_formula_unit": 1.2, "magnetisation_T": 0.048, "site_moments_μB": {"Ce1": -0.99, "Ce2": 1.04}, "spin_polarisation_at_fermi_level_percent": 3, "with_spin_orbit": {"sizes_of_spin_moments_μB": {"Ce": 1.01}, "net_spin_moment_μB_per_formula_unit": 1.18}, "without_it_on_the_same_k_points": {"sizes_of_spin_moments_μB": {"Ce": 1.02}, "net_spin_moment_μB_per_formula_unit": 1.21}, "list_of_orders": [{"order": "the ground state's order (spins opposed in none of the Ce2–Ce2 pairs at 4.01 Å, none of the Ce1–Ce1 pairs at 4.78 Å and all of the Ce1–Ce2 pairs at 4.93 Å)", "energy_meV_per_magnetic_atom": -2.7}, {"order": "spins opposed in none of the Ce2–Ce2 pairs at 4.01 Å, all of the Ce1–Ce1 pairs at 4.78 Å and all of the Ce1–Ce2 pairs at 4.93 Å", "energy_meV_per_magnetic_atom": -2.2}, {"order": "spins opposed in none of the Ce2–Ce2 pairs at 4.01 Å, all of the Ce1–Ce1 pairs at 4.78 Å and none of the Ce1–Ce2 pairs at 4.93 Å", "energy_meV_per_magnetic_atom": -0.8}, {"order": "parallel spins", "energy_meV_per_magnetic_atom": 0}, {"order": "spins opposed in all of the Ce2–Ce2 pairs at 4.01 Å, all of the Ce1–Ce1 pairs at 4.78 Å and all of the Ce1–Ce2 pairs at 4.93 Å", "energy_meV_per_magnetic_atom": 1.0}]}, "structure": {"cell": {"a": 4.614, "b": 26.297, "c": 4.778}, "sites": [["Ce", "2a", 0, 0, 0], ["Ce", "4i", 0, 0.1875, 0], ["Pb", "4i", 0, 0.4053, 0], ["Pb", "4j", 0, 0.0964, 0.5], ["Sn", "2c", 0.5, 0, 0.5], ["Sn", "4j", 0, 0.2881, 0.5]], "relaxed_in": "r²SCAN", "starting_structure": "a calculated one from the Open Quantum Materials Database"}, "ground_state": {"method": "r²SCAN", "program": "dft", "energy_above_hull_meV_per_atom": 5}, "notes_on_the_results": {"notes": ["By their coarse meshes of k-points, the list's energies can be several meV off.", "The magnetic order is undecided, since the lowest states are too close to rank with confidence. One of them has a net moment of 3.3 μB per formula unit, and the values are for another. Spins are parallel out to 4.78 Å, and opposed in all of the Ce1–Ce2 pairs at 4.93 Å and in none of the Ce2–Ce2 pairs at 6.24 Å.", "This is the lowest state found from 15 collinear starts. The list's distances and energies, per Ce, are from rougher runs with fewer k-points, on the structure relaxed from parallel spins. With the full k-points, and relaxed only where that promised a gain, this state lies 0.2 meV per Ce below parallel spins. Relaxing this order promised next to no gain, so its structure is the one to which the parallel start relaxed. The list leaves out further states, from +0.2 up."]}}